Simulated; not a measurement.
{"formula": "BaPd2As2", "space_group": "I4/mmm", "property": "sound speeds, the Debye temperature, and rough estimates of the thermal conductivity", "method": {"name": "Christoffel's equation for sound, starting from the crystal as relaxed in revTPSS", "program": "VASP 6.6.1", "run_in": "revTPSS", "by_quantity": ["Debye temperature, longitudinal speed of sound, transverse speed of sound: revTPSS, from the elastic constants"], "in_general": "The elastic constants, from strained cells in the ground state's own method, give the speeds and the Debye temperature. Cahill's model gives the conductivity of a glass, and Slack's formula a rough one for the crystal, with no scattering calculated and the anharmonicity guessed from Poisson's ratio. In our test on 51 measured crystals, with r²SCAN's elastic constants, Slack's was typically off by a factor of 2.6, either way. The ground state's own program gives the stresses. Our own scripts fit the elastic constants to them, and apply the published formulas."}, "caution": "Some of these results are doubtful; see the notes after them.", "values": {"longitudinal_sound_speed_of_a_polycrystal_in_km/s": 3.91, "shear_sound_speed_of_a_polycrystal_in_km/s": 2.19, "Debye_mean_of_the_sound_speeds_in_km/s": 2.41, "highest_sound_speed_in_any_direction_in_km/s": 4.24, "lowest_sound_speed_in_any_direction_in_km/s": 1.75, "acoustic_impedance_of_a_polycrystal_in_MRayl": 31.3, "Debye_temperature_from_the_elastic_constants_in_K": 261, "least_lattice_thermal_conductivity_at_300_K_by_Cahill's_model_in_W/(m_K)": 0.58, "lattice_thermal_conductivity_at_300_K_by_Slack's_formula_in_W/(m_K)": null}, "structure": {"cell": {"a": 4.46, "c": 10.426}, "sites": [["Ba", "2a", 0, 0, 0], ["Pd", "4d", 0, 0.5, 0.25], ["As", "4e", 0, 0, 0.3703]], "relaxed_in": "revTPSS", "starting_structure": "a calculated one from the Materials Project"}, "notes_on_the_results": {"notes": ["Sound, from the elastic constants by VASP's revTPSS: in a polycrystal 3.91 km/s lengthwise and 2.19 in shear, from a bulk modulus of 71.6 GPa, a shear modulus of 38.3 GPa and a density of 8.01 g/cm³. Its acoustic impedance is 31.3 MRayl.", "The three waves' speeds in km/s are 4.24, 2.39 and 1.94 along a; 3.35, 2.39 and 2.39 along c. Over all directions they range from 1.75 to 4.24.", "Debye temperature: 261 K, from a mean speed of 2.41 km/s, which is over the single crystal's directions and weights the slowest waves most.", "Cahill's model gives 0.58 W/(m K) at 300 K for the conductivity that its lattice would have as a glass, which is roughly the least that it could have.", "In revTPSS it is a metal, whose electrons carry and scatter heat, so Slack's estimate is left out.", "A strain moves atoms by up to 0.14 Å, so a constant may depend on the strain's size."]}, "run_times": {"this_calculation": ["The learned potential PET-OMat, finite-difference Hessian to precondition DFT's relaxation, 5 runs (5 atoms): 11 to 14 s each on 4 vCPUs, summing to 63 s.", "VASP, revTPSS relaxation in a fixed cell for the elastic constants, 4 runs (5 atoms, 15×15×15 k-mesh): from 10 min (3 steps) to 92 min (9 steps) on 32 vCPUs, summing to 2.6 h.", "VASP, revTPSS relaxation in a fixed cell for the elastic constants (5 atoms, 15×15×15 k-mesh, 2 steps): 5.3 min on 16 vCPUs (Intel Xeon).", "VASP, revTPSS single point for the elastic constants (5 atoms, 15×15×15 k-mesh): 3.0 min on 16 vCPUs (AMD EPYC).", "Together these used 86 vCPU-hours."]}}